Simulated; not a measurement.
{"series": "Ions by the loss of X from Se(NEtMe)X, in the gas", "what_changes": "the ligand X", "about": "These values are gathered from the members' own records, and the series may have further members that aren't given here. A pair of members is compared in the methods that have both. The methods disagree on it if two put it in opposite orders, each by more than any stated margin, and it's otherwise too close to tell if one is within that margin. Signs are counted likewise. A percentage is null where the mean size is within the margin. Agreement between methods doesn't show that they're right.", "quantities": [{"quantity": "the threshold at 0 K of dissociative attachment, with the electron on what is lost, in eV", "methods_and_checks": ["A threshold is the least energy that an electron has to bring for the parts at rest, with no barrier or resonance calculated, and a negative one means that the step gives out energy. Single points in PySCF, in a triple-zeta basis with diffuse functions (quadruple zeta for CCSD(T)), on ωB97X-D3(BJ) structures, with a shared spin–orbit shift and, unless the value is vertical, zero-point energy. A member may never have been made. Each ion has the lowest form that any start reached. Other isomers weren't searched for, and may lie lower. Thresholds of attachment aren't checked against measurements."], "members": [{"member": "e⁻ + SeH(NEtMe) → Se(NEtMe) + H⁻ (X = H)", "ωB97M-V": 1.95, "PBE0-D3(BJ)": 2.03, "r²SCAN-D4": 1.93, "B2GP-PLYP-D3(BJ)": 2.1, "CCSD(T)": 2.04}, {"member": "e⁻ + SeCl(NEtMe) → Se(NEtMe) + Cl⁻ (X = Cl)", "ωB97M-V": -1.03, "PBE0-D3(BJ)": -0.94, "r²SCAN-D4": -0.99, "B2GP-PLYP-D3(BJ)": -1.03, "CCSD(T)": -0.98}, {"member": "e⁻ + Se(NH2)(NEtMe) → Se(NEtMe) + NH2⁻ (X = NH2, amido)", "ωB97M-V": 1.54, "PBE0-D3(BJ)": 1.59, "r²SCAN-D4": 1.46, "B2GP-PLYP-D3(BJ)": 1.47, "CCSD(T)": 1.51}, {"member": "e⁻ + Se(NHMe)(NEtMe) → Se(NEtMe) + NHMe⁻ (X = NHMe, methylamido)", "ωB97M-V": 1.61, "PBE0-D3(BJ)": 1.65, "r²SCAN-D4": 1.51, "B2GP-PLYP-D3(BJ)": 1.59, "CCSD(T)": 1.63}, {"member": "e⁻ + Se(NEtMe)2 → Se(NEtMe) + NEtMe⁻ (X = NEtMe, ethylmethylamido)", "ωB97M-V": 1.18, "PBE0-D3(BJ)": 1.17, "r²SCAN-D4": 0.99, "B2GP-PLYP-D3(BJ)": 1.17, "CCSD(T)": 1.24}, {"member": "e⁻ + Se(NEtMe)(OH) → Se(NEtMe) + OH⁻ (X = OH, hydroxo)", "ωB97M-V": 0.87, "PBE0-D3(BJ)": 0.91, "r²SCAN-D4": 0.84, "B2GP-PLYP-D3(BJ)": 0.77, "CCSD(T)": 0.86}], "agreement": {"margin": 0.05, "all methods": {"on_each_member's_sign": {"agree": 6, "disagree": 0}, "on_each_pair's_order": {"agree": 14, "disagree": 0, "too_close_to_tell": 1}}, "PBE0-D3(BJ) against ωB97M-V": {"on_each_member's_sign": {"agree": 6, "disagree": 0}, "on_each_pair's_order": {"agree": 15, "disagree": 0}, "mean_difference": 0.0483, "mean_absolute_difference_as_percent_of_the_mean_size": 3.8, "mean_absolute_difference_in_changes_between_members_as_percent_of_their_mean_size": 3.6}, "r²SCAN-D4 against ωB97M-V": {"on_each_member's_sign": {"agree": 6, "disagree": 0}, "on_each_pair's_order": {"agree": 14, "disagree": 0, "too_close_to_tell": 1}, "mean_difference": -0.0633, "mean_absolute_difference_as_percent_of_the_mean_size": 5.6, "mean_absolute_difference_in_changes_between_members_as_percent_of_their_mean_size": 8.2}, "B2GP-PLYP-D3(BJ) against ωB97M-V": {"on_each_member's_sign": {"agree": 6, "disagree": 0}, "on_each_pair's_order": {"agree": 15, "disagree": 0}, "mean_difference": -0.00833, "mean_absolute_difference_as_percent_of_the_mean_size": 4.3, "mean_absolute_difference_in_changes_between_members_as_percent_of_their_mean_size": 8.4}, "CCSD(T) against ωB97M-V": {"on_each_member's_sign": {"agree": 6, "disagree": 0}, "on_each_pair's_order": {"agree": 15, "disagree": 0}, "mean_difference": 0.03, "mean_absolute_difference_as_percent_of_the_mean_size": 3.2, "mean_absolute_difference_in_changes_between_members_as_percent_of_their_mean_size": 4.8}}}, {"quantity": "the threshold at 0 K of dissociative ionisation, in eV", "methods_and_checks": ["A threshold is the least energy that an electron has to bring for the parts at rest, with no barrier or resonance calculated, and a negative one means that the step gives out energy. Single points in PySCF, in a triple-zeta basis with diffuse functions (quadruple zeta for CCSD(T)), on ωB97X-D3(BJ) structures, with a shared spin–orbit shift and, unless the value is vertical, zero-point energy. A member may never have been made. Each ion has the lowest form that any start reached. Other isomers weren't searched for, and may lie lower. The check that follows covers only the members that are marked as within it. On 16 measured thresholds of dissociative ionisation (of halomethanes, three hydrides and three carbonyls), ωB97M-V is off by a mean of 0.25 eV (2.1%), which passes the limit of 3% that was set beforehand, as do its trends."], "members": [{"member": "e⁻ + SeH(NEtMe) → Se(NEtMe)⁺ + H + 2 e⁻ (X = H)", "ωB97M-V": 10.34, "PBE0-D3(BJ)": 10.26, "r²SCAN-D4": 10.22, "B2GP-PLYP-D3(BJ)": 10.13, "CCSD(T)": 10.23}, {"member": "e⁻ + SeCl(NEtMe) → Se(NEtMe)⁺ + Cl + 2 e⁻ (X = Cl)", "ωB97M-V": 10.18, "PBE0-D3(BJ)": 10.22, "r²SCAN-D4": 10.19, "B2GP-PLYP-D3(BJ)": 10.0, "CCSD(T)": 10.02}, {"member": "e⁻ + Se(NH2)(NEtMe) → Se(NEtMe)⁺ + NH2 + 2 e⁻ (X = NH2, amido)", "ωB97M-V": 9.83, "PBE0-D3(BJ)": 9.77, "r²SCAN-D4": 9.6, "B2GP-PLYP-D3(BJ)": 9.63, "CCSD(T)": 9.7}, {"member": "e⁻ + Se(NHMe)(NEtMe) → Se(NEtMe)⁺ + NHMe + 2 e⁻ (X = NHMe, methylamido)", "ωB97M-V": 9.61, "PBE0-D3(BJ)": 9.56, "r²SCAN-D4": 9.37, "B2GP-PLYP-D3(BJ)": 9.47, "CCSD(T)": 9.54}, {"member": "e⁻ + Se(NEtMe)2 → Se(NEtMe)⁺ + NEtMe + 2 e⁻ (X = NEtMe, ethylmethylamido)", "ωB97M-V": 9.36, "PBE0-D3(BJ)": 9.3, "r²SCAN-D4": 9.1, "B2GP-PLYP-D3(BJ)": 9.26, "CCSD(T)": 9.34}, {"member": "e⁻ + Se(NEtMe)(OH) → Se(NEtMe)⁺ + OH + 2 e⁻ (X = OH, hydroxo)", "ωB97M-V": 10.2, "PBE0-D3(BJ)": 10.13, "r²SCAN-D4": 10.07, "B2GP-PLYP-D3(BJ)": 10.03, "CCSD(T)": 10.11}], "agreement": {"margin": 0.05, "all methods": {"on_each_member's_sign": {"agree": 6, "disagree": 0}, "on_each_pair's_order": {"agree": 13, "disagree": 1, "too_close_to_tell": 1}}, "PBE0-D3(BJ) against ωB97M-V": {"on_each_member's_sign": {"agree": 6, "disagree": 0}, "on_each_pair's_order": {"agree": 13, "disagree": 0, "too_close_to_tell": 2}, "mean_difference": -0.0467, "mean_absolute_difference_as_percent_of_the_mean_size": 0.6, "mean_absolute_difference_in_changes_between_members_as_percent_of_their_mean_size": 9.4}, "r²SCAN-D4 against ωB97M-V": {"on_each_member's_sign": {"agree": 6, "disagree": 0}, "on_each_pair's_order": {"agree": 13, "disagree": 0, "too_close_to_tell": 2}, "mean_difference": -0.162, "mean_absolute_difference_as_percent_of_the_mean_size": 1.7, "mean_absolute_difference_in_changes_between_members_as_percent_of_their_mean_size": 25.8}, "B2GP-PLYP-D3(BJ) against ωB97M-V": {"on_each_member's_sign": {"agree": 6, "disagree": 0}, "on_each_pair's_order": {"agree": 14, "disagree": 0, "too_close_to_tell": 1}, "mean_difference": -0.167, "mean_absolute_difference_as_percent_of_the_mean_size": 1.7, "mean_absolute_difference_in_changes_between_members_as_percent_of_their_mean_size": 10.5}, "CCSD(T) against ωB97M-V": {"on_each_member's_sign": {"agree": 6, "disagree": 0}, "on_each_pair's_order": {"agree": 14, "disagree": 0, "too_close_to_tell": 1}, "mean_difference": -0.0967, "mean_absolute_difference_as_percent_of_the_mean_size": 1.0, "mean_absolute_difference_in_changes_between_members_as_percent_of_their_mean_size": 12.8}}}, {"quantity": "the threshold at 0 K of dissociative attachment, with the electron on what remains, in eV", "methods_and_checks": ["A threshold is the least energy that an electron has to bring for the parts at rest, with no barrier or resonance calculated, and a negative one means that the step gives out energy. Single points in PySCF, in a triple-zeta basis with diffuse functions (quadruple zeta for CCSD(T)), on ωB97X-D3(BJ) structures, with a shared spin–orbit shift and, unless the value is vertical, zero-point energy. A member may never have been made. Each ion has the lowest form that any start reached. Other isomers weren't searched for, and may lie lower. Thresholds of attachment aren't checked against measurements."], "members": [{"member": "e⁻ + SeH(NEtMe) → Se(NEtMe)⁻ + H (X = H)", "ωB97M-V": 1.27, "PBE0-D3(BJ)": 1.26, "r²SCAN-D4": 1.24, "B2GP-PLYP-D3(BJ)": 1.21, "CCSD(T)": 1.22}, {"member": "e⁻ + SeCl(NEtMe) → Se(NEtMe)⁻ + Cl (X = Cl)", "ωB97M-V": 1.11, "PBE0-D3(BJ)": 1.23, "r²SCAN-D4": 1.21, "B2GP-PLYP-D3(BJ)": 1.09, "CCSD(T)": 1.01}, {"member": "e⁻ + Se(NH2)(NEtMe) → Se(NEtMe)⁻ + NH2 (X = NH2, amido)", "ωB97M-V": 0.76, "PBE0-D3(BJ)": 0.78, "r²SCAN-D4": 0.62, "B2GP-PLYP-D3(BJ)": 0.72, "CCSD(T)": 0.69}, {"member": "e⁻ + Se(NHMe)(NEtMe) → Se(NEtMe)⁻ + NHMe (X = NHMe, methylamido)", "ωB97M-V": 0.55, "PBE0-D3(BJ)": 0.56, "r²SCAN-D4": 0.39, "B2GP-PLYP-D3(BJ)": 0.56, "CCSD(T)": 0.53}, {"member": "e⁻ + Se(NEtMe)2 → Se(NEtMe)⁻ + NEtMe (X = NEtMe, ethylmethylamido)", "ωB97M-V": 0.3, "PBE0-D3(BJ)": 0.31, "r²SCAN-D4": 0.12, "B2GP-PLYP-D3(BJ)": 0.34, "CCSD(T)": 0.33}, {"member": "e⁻ + Se(NEtMe)(OH) → Se(NEtMe)⁻ + OH (X = OH, hydroxo)", "ωB97M-V": 1.13, "PBE0-D3(BJ)": 1.13, "r²SCAN-D4": 1.09, "B2GP-PLYP-D3(BJ)": 1.12, "CCSD(T)": 1.1}], "agreement": {"margin": 0.05, "all methods": {"on_each_member's_sign": {"agree": 6, "disagree": 0}, "on_each_pair's_order": {"agree": 13, "disagree": 1, "too_close_to_tell": 1}}, "PBE0-D3(BJ) against ωB97M-V": {"on_each_member's_sign": {"agree": 6, "disagree": 0}, "on_each_pair's_order": {"agree": 13, "disagree": 0, "too_close_to_tell": 2}, "mean_difference": 0.025, "mean_absolute_difference_as_percent_of_the_mean_size": 3.3, "mean_absolute_difference_in_changes_between_members_as_percent_of_their_mean_size": 10.2}, "r²SCAN-D4 against ωB97M-V": {"on_each_member's_sign": {"agree": 6, "disagree": 0}, "on_each_pair's_order": {"agree": 13, "disagree": 0, "too_close_to_tell": 2}, "mean_difference": -0.075, "mean_absolute_difference_as_percent_of_the_mean_size": 12.7, "mean_absolute_difference_in_changes_between_members_as_percent_of_their_mean_size": 27.2}, "B2GP-PLYP-D3(BJ) against ωB97M-V": {"on_each_member's_sign": {"agree": 6, "disagree": 0}, "on_each_pair's_order": {"agree": 14, "disagree": 0, "too_close_to_tell": 1}, "mean_difference": -0.0133, "mean_absolute_difference_as_percent_of_the_mean_size": 3.5, "mean_absolute_difference_in_changes_between_members_as_percent_of_their_mean_size": 9.5}, "CCSD(T) against ωB97M-V": {"on_each_member's_sign": {"agree": 6, "disagree": 0}, "on_each_pair's_order": {"agree": 14, "disagree": 0, "too_close_to_tell": 1}, "mean_difference": -0.04, "mean_absolute_difference_as_percent_of_the_mean_size": 5.9, "mean_absolute_difference_in_changes_between_members_as_percent_of_their_mean_size": 11.8}}}]}